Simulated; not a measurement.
{"formula": "Bi4SnS7", "space_group": "P2_1/m", "property": "relaxed structure and formation energy", "method": {"name": "r²SCAN+rVV10", "program": "dft", "known_error": "On layered crystals in our tests, it missed measured formation enthalpies by 0.08 eV per atom and volumes by 1.9% on average. Its competing phases and elements may have used any of our builds. Put on one zero, their energies agreed within 0.13 meV per atom in nine of ten, but about one magnetic run in fifty ended in another state."}, "notes": ["A learned potential took the relaxation's first steps, and DFT finished it. No distortion of lower symmetry was looked for, except any that an order of spins or orbitals brings, so the crystal may be unstable against one.", "The values with spin–orbit coupling rest on a further run, with no atom moved. All the others leave it out. In our tests on four compounds of Pb, formation energies lay 0.12 eV per atom below measured enthalpies on average without the coupling, and 0.03 below with it.", "The hull is built from a list of measured and predicted phases of these elements, in the same method. Most of those were relaxed by a learned potential and then loosely by DFT, which in a few left the potential's cell as it was.", "Without spin–orbit coupling, which lowers free atoms of Tl, Pb, Bi and Po, the cohesive energy is too high.", "A label such as Bi1 counts that element's sites, in the structure's order.", "The formation energy is relative to rhombohedral Bi, grey Sn and orthorhombic S₈.", "Its two gaps alone don't show whether spin–orbit coupling has inverted the bands.", "Without spin–orbit coupling, the gap in r²SCAN+rVV10 of a compound of Pb, Bi or Po can be far wider than the real one, as it is in PbTe and Bi₂Te₃.", "With spin–orbit coupling a gap in r²SCAN+rVV10 is usually too narrow, unless the bands are inverted, so it needn't be nearer the real one than the gap without."], "values": {"formation_energy_eV_per_atom": -0.439, "energy_above_hull_meV_per_atom": 26, "cohesive_energy_eV_per_atom": 3.37, "band_gap_eV": 0.84, "gap_is_direct": false, "least_direct_gap_eV": 1.01, "density_g_per_cm3": 6.42, "volume_Å3_per_atom": 25.41, "magnetic_order": "none", "formation_energy_with_spin_orbit_eV_per_atom": -0.339, "band_gap_with_spin_orbit_eV": 0.48, "least_direct_gap_with_spin_orbit_eV": 0.65, "dimensions_of_bonding": 2, "is_polar": false, "nearest_neighbours_Å": {"Bi–S": 2.53, "Sn–S": 2.71}, "neighbours": {"Bi1": "5 S (1 at 2.53, 2 at 2.65 and 2 at 3.11 Å) [1 more S at 3.44 Å]", "Bi2": "7 S at 2.66 to 3.40 Å", "Bi3": "6 S (1 at 2.65, 4 at 2.83 and 1 at 3.20 Å) [1 more S at 3.72 Å]", "Bi4": "7 S (5 at 2.59 to 2.98 and 2 at 3.43 Å)", "Sn": "7 S (3 at 2.71 to 2.75 and 4 at 3.13 to 3.25 Å) [1 more S at 3.87 Å]", "S1": "5 Bi (2 at 2.65, 1 at 3.20 and 2 at 3.43 Å, the nearest two 98° apart)", "S2": "2 Bi at 2.53 and 3.40 Å and 2 Sn at 2.75 Å", "S3": "3 Bi (1 at 2.71 and 2 at 2.73 Å)", "S4": "3 Bi (2 at 2.66 and 1 at 3.01 Å, the nearest two 97° apart) and 2 Sn at 3.25 Å", "S5": "3 Bi (1 at 2.65 and 2 at 2.83 Å) and 2 Sn at 3.13 Å", "S6": "1 Sn at 2.71 Å and 4 Bi (2 at 2.83 and 2 at 3.11 Å)", "S7": "5 Bi (1 at 2.59, 2 at 2.98 and 2 at 3.06 Å)"}, "shortest_distances_of_other_pairs_Å": {"Bi–Bi": 3.76}, "lowest_mixture_of_other_formulas": [{"formula": "Bi2S3", "space_group": "Pnma", "share_of_atoms": 0.833, "formation_energy_eV_per_atom": -0.454, "structure_is_from": "the Materials Project"}, {"formula": "SnS", "space_group": "Pnma", "share_of_atoms": 0.167, "formation_energy_eV_per_atom": -0.522, "structure_is_from": "the Materials Project"}], "energy_above_that_mixture_meV_per_atom": 26}, "structure": {"cell": {"a": 11.091, "b": 4.001, "c": 14.211, "beta": 104.75}, "sites": [["Bi", "2e", 0.0599, 0.25, 0.1145], ["Bi", "2e", 0.3306, 0.25, 0.5128], ["Bi", "2e", 0.3381, 0.25, 0.9486], ["Bi", "2e", 0.921, 0.25, 0.3683], ["Sn", "2e", 0.6111, 0.25, 0.7754], ["S", "2e", 0.0547, 0.25, 0.8218], ["S", "2e", 0.2396, 0.25, 0.2657], ["S", "2e", 0.252, 0.25, 0.6781], ["S", "2e", 0.5255, 0.25, 0.3992], ["S", "2e", 0.5179, 0.25, 0.1122], ["S", "2e", 0.7676, 0.25, 0.9565], ["S", "2e", 0.8853, 0.25, 0.5415]], "relaxed_in": "r²SCAN+rVV10", "before_relaxation": {"source": "a guess, made by putting other elements into another crystal's structure, and relaxing or resizing it with learned potentials", "space_group": "P2_1/m", "cell": {"a": 11.032, "b": 4.018, "c": 14.927, "beta": 104.16}, "sites": [["Bi", "2e", 0.0533, 0.25, 0.1168], ["Bi", "2e", 0.3346, 0.25, 0.5161], ["Bi", "2e", 0.3392, 0.25, 0.9581], ["Bi", "2e", 0.9231, 0.25, 0.3747], ["Sn", "2e", 0.6188, 0.25, 0.7786], ["S", "2e", 0.0628, 0.25, 0.8232], ["S", "2e", 0.2347, 0.25, 0.2612], ["S", "2e", 0.2486, 0.25, 0.6708], ["S", "2e", 0.5219, 0.25, 0.3995], ["S", "2e", 0.5265, 0.25, 0.1084], ["S", "2e", 0.7707, 0.25, 0.9507], ["S", "2e", 0.8821, 0.25, 0.538]]}}, "notes_on_the_results": {"notes": ["Through its 5 to 7 S, each Bi shares faces with 0 to 2 Bi, edges with 4 to 7 Bi and 0 to 3 Sn, and corners with 3 to 7 Bi and 0 to 2 Sn. Through its 7 S, Sn shares faces with 2 Sn, edges with 8 Bi, and corners with 4 Bi.", "The strongest bonds, judged by their lengths, form layers and chains, and the shortest contact between those is Bi–S at 3.20 Å. That joins two of one kind of part, and not parts of different kinds.", "Another structure of this formula, one built by analogy with a form of Bi₄SnTe₇, in space group P-3m1, lies 16 meV per atom above the crystal.", "No moments survive from a start with parallel spins.", "The band gap is indirect, from Γ to a point near k = (0.39, 0, −0.23). At their nearest, the two edges' k-points lie 0.23 Å⁻¹ apart. The least direct gap lies at a point near k = (0.3, 0, −0.2). Here k is in the reciprocal axes of the conventional cell."]}, "run_times": {"relaxation_and_ground_state": ["The learned potential PET-MAD, first guess at the structure, which DFT may not use (24 atoms): 14 s on 4 vCPUs (AMD EPYC).", "r²SCAN+rVV10 single point, 2 runs (24 atoms): 7 s (24 k-points) and 11 s (18 k-points, spin-polarised) on 16 vCPUs (AMD EPYC).", "r²SCAN+rVV10 relaxation, 3 runs (24 atoms): from 17 s (72 k-points, 2 steps) to 38 s (36 k-points, 8 steps) on 16 vCPUs (AMD EPYC), summing to 79 s.", "r²SCAN+rVV10 single point with band energies, 4 runs (24 atoms, 42 k-points): from 11 s (bands at 10 k-points) to 27 s (bands at 83 k-points) on 16 vCPUs (AMD EPYC), summing to 67 s.", "r²SCAN+rVV10+SOC single point with band energies, 2 runs (24 atoms, 24 k-points): 27 s (with a search for the band edges over many further k-points) and 37 s (bands at 15 k-points) on 16 vCPUs (AMD EPYC).", "Together these used 62 vCPU-minutes."]}}